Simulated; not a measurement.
{"formula": "LiTlHgTe2", "space_group": "C2/m", "property": "orbital make-up of the electronic states", "method": {"name": "r²SCAN+rVV10, with Löwdin's projections of the states", "program": "our DFT code", "known_error": "In our tests on 61 crystals, our DFT code and VASP agreed within 0.05 eV on a centre and 1 point on a share nine times in ten, but another choice of orbitals often changes a share by 10 to 60% of itself, and typically moves a centre by 0.1 eV, or by 0.3 for an early metal's d and 0.7 for a metal's p."}, "notes": ["Our DFT code projects the states on free atoms' orbitals, made orthogonal by Löwdin's method, and our own script averages over energy, so counts and shares are approximate.", "A shell's centre is the mean energy of the middle 80% of its filled states, over all its element's atoms, and its marks are the means around their 10% and 90% points. Its count includes its share of the bonds, so a formally empty shell has one too.", "Energies are from the valence-band top, and states are counted down to −17 eV. A shell may have gaps between its marks, so its centre is a mean and needn't be a level. Weight in a distant band can pull a mark far out, and the centre too.", "The shares of the highest filled and the lowest empty state are means over any states that are degenerate with them. Those within 0.3 eV can differ, since a flatter band nearby can outweigh that state.", "The rest of the states lies in shells that aren't named, such as most elements' outer s, or in no orbital, as between the atoms. Most metals' empty p shells aren't projected on, so their neighbours' counts and shares take in part of that weight.", "These states are calculated without spin–orbit coupling, which would split Hg 5d, Te 5p and Tl 6p.", "The remaining notes are on the crystal's structure and ground state.", "Without spin–orbit coupling, a narrow gap in r²SCAN+rVV10 of a compound of Sb, Te, Hg or Tl can be too wide as well as too narrow.", "With spin–orbit coupling a gap in r²SCAN+rVV10 is usually too narrow, so it needn't be nearer the real one than the gap without."], "caution": "The crystal's structure or ground state is in some doubt; see the notes after the results.", "structure": {"cell": {"a": 14.519, "b": 4.596, "c": 11.024, "beta": 126.19}, "sites": [["Li", "4i", 0.1176, 0, 0.4087], ["Tl", "4i", 0.3562, 0, 0.8303], ["Hg", "4i", 0.387, 0, 0.2351], ["Te", "4i", 0.0812, 0, 0.8832], ["Te", "4i", 0.3232, 0, 0.425]], "relaxed_in": "r²SCAN+rVV10", "starting_structure": "a calculated one from the Alexandria database"}, "values": {"filled_shells": {"Tl 6s": {"electrons_per_atom": 1.9, "centre_eV": -4.86, "lower_mark_eV": -6.5, "upper_mark_eV": -1.2}, "Tl 6p": {"electrons_per_atom": 1.1, "centre_eV": null, "lower_mark_eV": null, "upper_mark_eV": -1.1}, "Hg 5d": {"electrons_per_atom": 9.9, "centre_eV": -6.8, "lower_mark_eV": -7.1, "upper_mark_eV": -6.3}, "Te 5s": {"electrons_per_atom": 1.8, "centre_eV": -10.62, "lower_mark_eV": -11.4, "upper_mark_eV": -7.3}, "Te 5p": {"electrons_per_atom": 4.8, "centre_eV": -1.79, "lower_mark_eV": -4.9, "upper_mark_eV": -0.6}}, "shares_within_0.3_eV_of_the_valence_band_top_percent": {"Te 5p": 83, "Tl 6s": 9, "Hg 5d": 3, "Tl 6p": 1, "the rest": 3}, "shares_within_0.3_eV_of_the_conduction_band_bottom_percent": {"Tl 6p": 31, "Te 5p": 26, "Te 5s": 7, "Tl 6s": 2, "Hg 5d": 1, "the rest": 33}, "shares_of_the_highest_filled_state_percent": {"Te 5p": 84, "Tl 6s": 9, "Hg 5d": 4, "the rest": 2}, "shares_of_the_lowest_empty_state_percent": {"Tl 6p": 29, "Te 5p": 25, "Te 5s": 11, "Tl 6s": 1, "Hg 5d": 1, "the rest": 32}}, "ground_state": {"method": "r²SCAN+rVV10", "program": "our DFT code", "energy_above_hull_meV_per_atom": 30, "magnetic_order": "none"}, "notes_on_the_results": {"notes": ["Part of Tl 6p lies far down, among the s bands, which pull its lower mark down to −10.8 eV, and can pull its centre too, which comes out at −3.69 eV, so neither is given as a value.", "The remaining notes are on the crystal's structure and ground state.", "The crystal's relaxation moved far from the starting structure."]}, "run_times": {"this_property": ["Our DFT code, r²SCAN+rVV10 single point with density of states (10 atoms, 6×6×6 k-mesh, 13×13×13 k-mesh for the density of states): 1.9 min on 16 vCPUs (Intel Xeon)."]}}